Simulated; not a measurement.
{"formula": "La4SbSe2S", "space_group": "Imma", "property": "plasma frequency and Fermi velocity", "method": {"name": "r²SCAN+rVV10", "program": "The DFT code and BoltzTraP2 26.3.1", "known_error": "In our tests on 28 metals, its plasma frequencies missed the measured ones by 13% in the median and were mostly too high, most of all in the magnets Fe and FeSn, at 1.7 and 2.6 times the measured."}, "notes": ["BoltzTraP2 interpolated the bands from 3736 irreducible k-points. The sums over the Fermi surface are at 300 K, without spin–orbit coupling. The plasma frequency is Drude's, unscreened. All electrons are taken to have one mean free path λ, which isn't calculated. Correlations that make electrons heavier are left out."], "values": {"plasma_frequency_eV": 3.03, "rms_fermi_velocity_1e5_m_per_s": 4.57, "resistivity_times_mean_free_path_1e-16_ohm_m2": 26.3, "lowest_plasma_frequency_eV": 2.95, "highest_plasma_frequency_eV": 3.09, "resistivity_times_mean_free_path_along_best_axis_1e-16_ohm_m2": 24.7, "resistivity_times_mean_free_path_along_worst_axis_1e-16_ohm_m2": 28.2}, "structure": {"cell": {"a": 8.679, "b": 8.72, "c": 12.31}, "sites": [["La", "8h", 0, 0.0104, 0.7452], ["La", "8i", 0.2399, 0.25, 0.5056], ["Sb", "4a", 0, 0, 0], ["Se", "4b", 0, 0, 0.5], ["Se", "4c", 0.25, 0.25, 0.25], ["S", "4d", 0.25, 0.25, 0.75]], "relaxed_in": "r²SCAN+rVV10", "starting_structure": "a calculated one from the Alexandria database"}, "ground_state": {"method": "r²SCAN+rVV10", "program": "dft", "energy_above_hull_meV_per_atom": 33, "magnetic_order": "none"}, "notes_on_the_results": {"notes": ["The plasma frequency is 3.09 eV along a, 3.06 along c and 2.95 along b, with a root mean square of 3.03. On their own k-mesh, these sums have 0.49 states per eV and atom at the Fermi level.", "The resistivity times λ is 24.7 × 10⁻¹⁶ Ω m² along a, 26.0 along c and 28.2 along b, with a harmonic mean of 26.3."]}, "run_times": {"this_property": ["r²SCAN+rVV10 single point with band energies, 14 runs (16 atoms, 5×5×5 k-mesh): from 21 s (bands at 38 k-points) to 4.0 min (bands at 1,245 k-points) on 16 vCPUs (Intel Xeon), summing to 26 min.", "BoltzTraP2, band interpolation and Boltzmann transport, 5 runs (16 atoms, 7 bands): from 2 s (38 irreducible k-points) to 9 s (1,331 irreducible k-points) on 4 vCPUs (AMD EPYC), summing to 21 s.", "BoltzTraP2, band interpolation and Boltzmann transport (16 atoms, 7 bands, 3,736 irreducible k-points): 54 s on 32 vCPUs (AMD EPYC).", "Together these used 7.5 vCPU-hours."]}}